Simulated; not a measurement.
{"formula": "W2MoSe2S4", "space_group": "P-6m2", "property": "large polarons", "method": {"name": "r²SCAN+rVV10, by Fröhlich's model and Feynman's solution of it, from the band masses, the Born charges and the vibrations at Γ, with the response to a field in r²SCAN", "program": "dft", "known_error": "In our tests on six simple semiconductors and halides, the electrons' coupling lay within 20% of the value that follows from measurements in five (listed by Devreese, arXiv:cond-mat/0004497) and was half of it in CuCl (whose measured phonon we took from memory), and holes, edges of d or f bands and compounds of Pb, Bi or Po weren't tested."}, "notes": ["Spin–orbit coupling is left out. Where an edge is made of the levels of W or Se, other than s levels, it can change that carrier's mass severalfold, and the other values change with the mass.", "Masses are in electron masses, at the polar phonons' energy from each band edge, and α is the Fröhlich coupling. The model leaves out short-range forces, which can trap a carrier whatever its α.", "The remaining notes are on the crystal's structure and ground state.", "The gap in r²SCAN+rVV10 is typically 20 to 30% too narrow, by our tests."], "caution": "Some of these results are doubtful; see the notes after them.", "structure": {"cell": {"a": 3.21, "c": 19.655}, "sites": [["W", "2g", 0, 0, 0.327], ["Mo", "1c", "1/3", "2/3", 0], ["Se", "2g", 0, 0, 0.086], ["S", "2h", "1/3", "2/3", 0.2481], ["S", "2h", "1/3", "2/3", 0.4058]], "relaxed_in": "r²SCAN+rVV10", "starting_structure": "a calculated one from the Alexandria database"}, "values": {"electron_frohlich_coupling": null, "electron_polaron_binding_meV": null, "electron_polaron_mass_m_e": null, "hole_frohlich_coupling": 0.017, "hole_polaron_binding_meV": 0.63, "hole_polaron_mass_m_e": 0.83, "mean_longitudinal_polar_phonon_meV": 38}, "ground_state": {"method": "r²SCAN+rVV10", "program": "dft", "energy_above_hull_meV_per_atom": 20, "magnetic_order": "none"}, "notes_on_the_results": {"notes": ["ε∞ is 10.89 and ε₀ is 11.0, and 1/ε∞ − 1/ε₀, as a mean over directions, is 0.000966. The longitudinal polar modes that screen most lie between 37 and 43 meV.", "Electrons, at K: by our interpolation, one of their bands is flat, or curves the other way, in some direction, so no mass is given, and the model isn't applied.", "Holes, at A: the conductivity mass is 0.82, and α uses ⟨√m⟩² = 0.82. Summed over the polar modes, α is 0.02, and with a mean phonon of 38 meV the length √(ħ/2mω) is 11.1 Å. The polaron is bound by 0.63 meV, and its mass is 0.83.", "Each band within 0.12 eV of an edge is calculated out to 0.4 Å⁻¹ from it, and interpolated smoothly between the calculated directions. The conductivity mass is from the carriers' mean squared speed in those bands, by Boltzmann's weights. Their kT is set to two fifths of the phonons' energy, so that a parabolic band's current would be carried at that energy.", "For the coupling and the range of masses, a band is taken as a parabola in each direction, which understates α and the polaron's mass where it flattens further out. Where it doesn't reach the phonons' energy, the parabola is fitted where it comes nearest to that, and is rough. In the coupling, a split-off band counts by its Boltzmann factor at 300 K, or is left out if it's over 0.04 eV away and flat in some direction. A polaron's mass is the conductivity mass times the factor that Feynman's whole solution gives for the ellipsoid that best fits its band.", "The lowest vibration at Γ, at 5 cm⁻¹, is too near zero to tell whether the crystal would distort.", "In this method a strain lowers the structure's energy, so it is mechanically unstable, and these values are for it undistorted.", "With so narrow a calculated gap, ε∞ and a light band's mass can be far off, and the polarons' values with them."]}, "run_times": {"this_property": ["r²SCAN+rVV10 finite-difference Γ-point phonons with their ground state (9 atoms, 200 k-points): 46 s on 16 vCPUs (AMD EPYC).", "r²SCAN DFPT permittivity and Born charges with their ground state (9 atoms, 200 k-points, further k-points of its own for the field's response): 25 s on 16 vCPUs (AMD EPYC).", "r²SCAN+rVV10 single point with band energies, 5 runs (9 atoms, 98 k-points): from 11 s (bands at 8 k-points) to 22 s (bands at 56 k-points) on 4 vCPUs (Intel Xeon), summing to 83 s.", "r²SCAN+rVV10 single point with band energies (9 atoms, 98 k-points, bands at 169 k-points): 40 s on 4 vCPUs (Intel Xeon).", "Together these used 27 vCPU-minutes."]}}